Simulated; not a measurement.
{"formula": "Y2Ge2O7", "space_group": "Fd-3m", "property": "point defect", "of": {"defect": "Al on Ge's site"}, "method": {"name": "HSE06 supercell at one k-point, with the atoms held where r²SCAN left them after a search in PBEsol, and corrected for its size", "program": "VASP 6.6.1, with our DFT code for the band gap and the permittivities, and pydefect 0.10.1 for the correction", "known_error": "Only two deep acceptors' levels were checked, which were 0.06 and 0.13 eV deeper than measured; it binds localised holes less deeply than our study in r²SCAN, by up to 2 eV in the widest gaps."}, "notes": ["This Al has no valence electron left to give once the defect's charge is −1, so at +1 the further holes are on the host's atoms. Only the nearest neighbours are listed, so longer bonds may be left out.", "The remaining notes are on the crystal's structure and ground state.", "The gap in r²SCAN is typically 20 to 30% too narrow, by our tests."], "caution": "Some of these results are doubtful; see the notes after them.", "values": {"host_band_gap_eV": 5.19, "stable_charges": [1, -1], "transition_levels": [{"charges": "+1/-1", "above_valence_band_eV": 0.84, "below_conduction_band_eV": 4.35}]}, "structure": {"origin_choice": 2, "cell": {"a": 9.915}, "sites": [["Y", "16c", 0, 0, 0], ["Ge", "16d", 0.5, 0.5, 0.5], ["O", "8a", 0.125, 0.125, 0.125], ["O", "48f", 0.4236, 0.125, 0.125]], "relaxed_in": "r²SCAN", "starting_structure": "a calculated one from the Materials Project"}, "ground_state": {"method": "r²SCAN", "program": "our DFT code", "energy_above_hull_meV_per_atom": 0, "magnetic_order": "none"}, "notes_on_the_results": {"notes": ["Charges from +3 to −1 were calculated, in a supercell of 88 atoms whose images lie 9.9 Å apart. There, at one mean-value k-point, away from Γ, VASP relaxed 14 defect structures with PBEsol, and then, with r²SCAN, the best at each charge that the defect held. A relaxation stops, often at its first step in the second functional, once it is predicted to gain under 4 meV more in the first or 8 meV in the second, and that gain is counted. One that runs out of steps may have up to 50 meV left. The size correction (after Kumagai and Oba) uses a static permittivity of 16.7.", "VASP then ran HSE06 on three of the defect's structures and on the perfect cell, with the atoms held. Those are the states that were stable in r²SCAN or might become so, and the hybrid hasn't tested any other charge. The valence-band top is the perfect cell's highest level, moved by r²SCAN's step from its k-point to the true top, and the gap of 5.2 eV is HSE06's by our DFT code.", "As the Fermi level rises through the gap, the defect's charge goes from +1 to −1. (+1/−1) lies 0.84 eV above the valence-band top and 4.35 eV below the conduction-band bottom. It takes more than one electron at once (negative U), and there the charge 0 lies 0.23 eV higher.", "Counting from the valence-band top, the study from r²SCAN's energies, in the same gap, has (+1/0) unsettled at 0.53 eV; (0/−1) at 0.98 eV. That study's energy at a charge of 0 isn't plain r²SCAN's, whose self-interaction tends to spread a carrier. The trapped hole's energy is taken from its orbital, as calculated in the same structure without that carrier.", "At a charge of −1, it has 6 O at 1.92 Å, where Ge had 6 O at 1.91 Å. At a charge of +1, it has 6 O at 1.80 to 1.93 Å, where Ge had 6 O at 1.91 Å, and two O have formed a bond of 1.56 Å.", "At a charge of +1, HSE06 leaves a force of 0.9 eV/Å, net of any in the perfect cell, on an atom, so that state might gain up to some tenths of an eV by relaxing. With self-interaction taken out, the study in r²SCAN traps a hole 0.98 eV from the valence-band top, at a charge of 0. Methods can differ by half an eV or more on such a carrier, even on one structure.", "HSE06 often makes so wide a gap too narrow, by a few tenths of an eV or, in the widest, by over 2 eV, so levels may lie further from one edge or both than is given, and one just inside the true gap may be missed."]}, "run_times": {"this_property": ["Our DFT code, r²SCAN single point (22 atoms, 4×4×4 k-mesh): 6 s on 4 vCPUs (Intel Xeon 6975P-C).", "Our DFT code, HSE06 single point with band energies, 2 runs (22 atoms, 3×3×3 k-mesh, bands at 1 k-point): 18 to 24 s each on 16 vCPUs (AMD EPYC).", "Our DFT code, r²SCAN single point with band energies (22 atoms, 4×4×4 k-mesh, bands at 4 k-points): 7 s on 4 vCPUs (Intel Xeon 6975P-C).", "Our DFT code, r²SCAN DFPT Γ-point phonons, permittivity and Born charges with their ground state (22 atoms, 4×4×4 k-mesh, further k-points of its own for the field's response): 7.3 min on 4 vCPUs (AMD EPYC 7R43).", "pydefect, finite-size charge corrections, 21 runs: 2 to 8 s each on 4 vCPUs, summing to 66 s.", "Its runs, timed or not, include those on the perfect crystal, and the semilocal search for the defect's structures."]}}